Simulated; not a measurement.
{"formula": "ThTc2Si2", "space_group": "I4/mmm", "property": "relaxed structure and formation energy", "method": {"name": "r²SCAN", "program": "our DFT code", "known_error": "On alloys and other crystals with few anions or none in our tests, it missed measured formation enthalpies by 0.05 eV per atom and volumes by 1.5% on average. Its competing phases and elements may have used one too. Put on one zero, their energies agreed within 0.13 meV per atom in nine of ten, but about one magnetic run in fifty ended in another state."}, "notes": ["A learned potential took the relaxation's first steps, and DFT finished it. No distortion of lower symmetry was looked for, except any that an order of spins or orbitals brings, so the crystal may be unstable against one.", "The values with spin–orbit coupling rest on a further run, with no atom moved. All the others leave it out. In our tests on ThN and ThTe, the coupling raised the formation energy by 0.01 eV per atom in our DFT code, but by 0.06 and 0.03 in VASP.", "The hull is built from a list of measured and predicted phases of these elements, in the same method. Most of those were relaxed by a learned potential and then loosely by DFT, which in a few left the potential's cell as it was.", "In our tests the cohesive energies of 22 transition metals missed by 0.4 eV per atom on average, and a compound carries its elements' errors in proportion.", "In our tests the cohesive energies of Th to Cm missed by up to 1 eV per atom.", "The density takes Tc's mass number as 98.", "The states at the Fermi level are averaged over about 0.1 eV.", "The formation energy is relative to fcc Th, hcp Tc and diamond Si.", "Our list of phases has no other structure of this formula, so none was compared."], "values": {"formation_energy_eV_per_atom": -0.695, "energy_above_hull_meV_per_atom": 0, "cohesive_energy_eV_per_atom": 6.25, "band_gap_eV": 0.0, "states_at_fermi_level_per_eV_per_atom": 0.89, "unenhanced_sommerfeld_coefficient_mJ_per_K2_per_mol_of_atoms": 2.1, "density_g_per_cm3": 9.04, "volume_Å3_per_atom": 17.79, "magnetic_order": "none", "formation_energy_with_spin_orbit_eV_per_atom": -0.703, "band_gap_with_spin_orbit_eV": 0.0, "states_at_fermi_level_with_spin_orbit_per_eV_per_atom": 0.89, "dimensions_of_bonding": 3, "is_polar": false, "nearest_neighbours_Å": {"Tc–Si": 2.42, "Th–Tc": 3.24}, "neighbours": {"Th": "8 Tc at 3.24 Å and 10 Si (8 at 3.29 and 2 at 3.56 Å)", "Tc": "4 Si at 2.42 Å, 4 Tc at 3.03 Å and 4 Th at 3.24 Å", "Si": "4 Tc at 2.42 Å, 1 Si at 2.60 Å and 5 Th (4 at 3.29 and 1 at 3.56 Å)"}, "lowest_mixture_of_other_formulas": [{"formula": "Th2Tc3Si4", "space_group": "P2_1/c", "share_of_atoms": 0.72, "formation_energy_eV_per_atom": -0.723, "structure_is_by_analogy": true}, {"formula": "ThTc4Si2", "space_group": "Pnnm", "share_of_atoms": 0.28, "formation_energy_eV_per_atom": -0.622, "structure_is_by_analogy": true}], "energy_above_that_mixture_meV_per_atom": -1}, "structure": {"cell": {"a": 4.28, "c": 9.713}, "sites": [["Th", "2a", 0, 0, 0], ["Tc", "4d", 0, 0.5, 0.25], ["Si", "4e", 0, 0, 0.3662]], "relaxed_in": "r²SCAN", "before_relaxation": {"source": "a calculated one from the Materials Project", "space_group": "I4/mmm", "cell": {"a": 4.277, "c": 9.716}, "sites": [["Th", "2a", 0, 0, 0], ["Tc", "4d", 0, 0.5, 0.25], ["Si", "4e", 0, 0, 0.3665]]}}, "notes_on_the_results": {"notes": ["The relaxed crystal is itself among the listed phases, one from the Materials Project, and the Materials Project or the COD lists a sample in its space group.", "Technetium and thorium have no stable isotopes, so this crystal is radioactive.", "No lower state came from starting with parallel or opposed spins."]}, "run_times": {"relaxation_and_ground_state": ["Our DFT code, r²SCAN single point, 13 runs: from 3 s (5 atoms, 392 k-points, light settings) to 29 s (10 atoms, 216 k-points, spin-polarised, light settings) on 4 vCPUs, summing to 3.0 min.", "Our DFT code, r²SCAN relaxation (5 atoms, 432 k-points, 5 steps): 8 s on 4 vCPUs (AMD EPYC).", "Our DFT code, r²SCAN single point with band energies (5 atoms, 512 k-points, bands at 210 k-points): 10 s on 4 vCPUs (Intel Xeon 6975P-C).", "Our DFT code, r²SCAN single point with density of states (5 atoms, 243 k-points, 1,944-point k-mesh for the density of states): 9 s on 4 vCPUs (Intel Xeon 6975P-C).", "Our DFT code, r²SCAN+SOC single point with density of states (5 atoms, 243 k-points, 1,944-point k-mesh for the density of states): 6 s on 16 vCPUs (AMD EPYC).", "Together these used 16 vCPU-minutes."]}}